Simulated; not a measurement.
{"formula": "EuC10", "space_group": "Im-3", "property": "orbital make-up of the electronic states", "method": {"name": "r²SCAN, with Löwdin's projections of the states", "program": "our DFT code", "known_error": "In our tests on 61 crystals, our DFT code and VASP agreed within 0.05 eV on a centre and 1 point on a share nine times in ten, but another choice of orbitals often changes a share by 10 to 60% of itself, and typically moves a centre by 0.1 eV, or by 0.3 for an early metal's d and 0.7 for a metal's p."}, "notes": ["Our DFT code projects the states on free atoms' orbitals, made orthogonal by Löwdin's method, and our own script averages over energy, so counts and shares are approximate.", "A shell's centre is the mean energy of the middle 80% of its filled states, over all its element's atoms, and its marks are the means around their 10% and 90% points. Its count includes its share of the bonds, so a formally empty shell has one too.", "Energies are from the Fermi level, and states are counted down to −12 eV, or −17 for Eu 5d and C 2p. A shell may have gaps between its marks, so its centre is a mean and needn't be a level. Weight in a distant band can pull a mark far out, and the centre too.", "Densities of states are of both spins, and are converged to about 5%, except beside narrow peaks and in dips. Those at the Fermi level are averaged over about 0.1 eV, so beside a steep edge they take in its tail.", "The rest of the states lies in shells that aren't named, such as most elements' outer s, or in no orbital, as between the atoms. Most metals' empty p shells aren't projected on, so their neighbours' counts and shares take in part of that weight.", "The d shell of Eu is wide enough to take in part of the neighbours' states, so its weight in the filled states and at the Fermi level can be too high.", "These states are calculated without spin–orbit coupling, which would split Eu 4f.", "The remaining notes are on the crystal's structure and ground state.", "r²SCAN puts Eu's filled 4f levels too high, which narrows the gap of a compound of divalent Eu or closes it, and its volume can be 5% too small.", "r²SCAN can choose the wrong magnetic order in a metal."], "caution": "The crystal's structure or ground state is in some doubt; see the notes after the results.", "values": {"filled_shells": {"Eu 5d": {"electrons_per_atom": 1.1, "centre_eV": -3.79, "lower_mark_eV": -9.7, "upper_mark_eV": -0.7}, "Eu 4f": {"electrons_per_atom": 6.9, "centre_eV": -0.93, "lower_mark_eV": -1.1, "upper_mark_eV": -0.8}, "C 2p": {"electrons_per_atom": 2.9, "centre_eV": -7.52, "lower_mark_eV": -13.2, "upper_mark_eV": -2.9}}, "states_at_the_fermi_level_per_eV_per_atom": 0.049, "mean_states_per_eV_per_atom_in_ranges_from_the_fermi_level": {"−1.5 to 0 eV": 0.51, "−0.3 to 0 eV": 0.077, "0 to 0.3 eV": 0.059, "0 to 1.5 eV": 0.18}, "shares_at_the_fermi_level_percent": {"C 2p": 66, "Eu 5d": 14, "Eu 4f": 12, "the rest": 8}, "states_at_the_fermi_level_per_eV_per_atom_of_its_element": {"Eu 5d": 0.075, "Eu 4f": 0.065, "C 2p": 0.035}}, "structure": {"cell": {"a": 10.919}, "sites": [["Eu", "12e", 0.2288, 0, 0.5], ["C", "24g", 0, 0.0661, 0.321], ["C", "48h", 0.0652, 0.2366, 0.2122], ["C", "48h", 0.1068, 0.1316, 0.2801]], "relaxed_in": "r²SCAN", "starting_structure": "a measured one from the Crystallography Open Database"}, "ground_state": {"method": "r²SCAN", "program": "our DFT code", "energy_above_hull_meV_per_atom": 255, "magnetic_order": "ferromagnetic", "kind_of_order_is_decided_in_this_method": false}, "notes_on_the_results": {"notes": ["Within 1.5 eV of the Fermi level the density of states, per eV and atom and averaged over about 0.1 eV, is highest (2.39) at −0.90 eV. It stays above half of that from −1.03 to −0.83 eV. Within 1.5 eV of the Fermi level it is lowest (0.044) at +0.05 eV.", "The remaining notes are on the crystal's structure and ground state.", "The magnetic order is undecided, since the lowest states are too close to rank with confidence."]}, "run_times": {"this_property": ["Our DFT code, r²SCAN single point with density of states (66 atoms, 5×5×5 k-mesh, 9×9×9 k-mesh for the density of states, spin-polarised): 4.4 min on 16 vCPUs (Intel Xeon)."]}}